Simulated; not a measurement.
{"step": "CHNH2* → NH2* + CH*", "face": "IrAl(110)", "about": "Part of a network of reactions for the thermal atomic layer deposition of IrAl on itself. The slab was cut from the crystal at rev-vdW-DF2's lattice (a = 3.006 Å), and is 6.5 Å thick, with its lowest 50% of atoms held and Al and Ir outermost. In rev-vdW-DF2 it had the lowest surface energy, by only 1 to 3%, of 8 endings of 5 low-index faces that aren't polar, each in its smallest cell, at chemical potentials midway between those of the film's equilibria with its two neighbouring solids. In rev-vdW-DF2's tests of this slab with Cl, CO and an adatom, a finer k-mesh than the energies' moved an energy of adsorption by up to 0.04 eV (2.2%), a wider cell (where the site was the same) by 0.02 eV (1.0%), and more held layers by 0.08 eV (4.1%), where the percentages are of those energies' mean size.", "method": "Plane-wave PAW DFT in our DFT code. rev-vdW-DF2 made the structures and vibrations, from starts that learned potentials proposed, and r²SCAN+rVV10, optB88-vdW and RPBE are single points on those structures. optB88-vdW is close kin to rev-vdW-DF2, so their agreement shows little, and RPBE has no dispersion, so it binds large fragments too weakly. A star marks what is adsorbed. Each fragment is alone in its cell on a clean face, where a film that grows is crowded and rough. Energies are electronic, with no zero-point energy unless they say so. The slab is Al32Ir32, with its lowest 32 atoms held, in a cell of 1.02 nm² by 22.5 Å, with a dipole correction. Its k-mesh is 2×2 shifted for structures and 3×3 for energies, which are extrapolated from a Gaussian smearing of 0.2 eV. Each energy had a search for lower electronic states. rev-vdW-DF2's also tested for a magnet, and the other methods have spin only where it found one. Wavenumbers are with the slab held still, so by the reduced mass the stretch of a bond to one of its atoms is too low, by up to about half where that atom is much the lighter. Reactants and products are each at their lowest found, and apart, from runs that aren't among those timed here. Atoms count as bonded within 1.22 times the sum of their covalent radii plus 0.1 Å, and hollows of different stacking aren't told apart.", "search": "The learned potential PET-MAD began 18 scans and 40 guesses with the bonds half made, and refined the lowest, which it also tried at 24 other places. Another learned potential climbed from 32 copies of the lowest tops. DFT tried 2 of the lowest paths, and a lower one may exist. Moves between sites and conformers are taken to be faster than the step. One calculator jumped between all these structures, which is the likely cause of any warning on its trajectory's energy.", "known_errors": ["Against 15 barriers of small molecules on Ru, Rh, Ir and NiAl, derived from measurements (three are those of functionals that match molecular beams, one of them RPBE), the mean absolute error was 0.41 eV (46% of the mean size) in rev-vdW-DF2, 0.50 (55%) in r²SCAN+rVV10, 0.35 (39%) in optB88-vdW and 0.16 (18%) in RPBE. On average rev-vdW-DF2 put the 7 from the gas 0.56 eV (77%) too low, the 5 splittings on the surface 0.29 eV (31%) too low and the 3 recombinations 0.28 eV (22%) too high. In rev-vdW-DF2, 29 differences between them of over 0.2 eV (0.87 on average) were 58% off, and 86% had the right sign. So rev-vdW-DF2 missed our pass mark (0.2 eV and 25%, with differences under 50% off and 85% right in sign). RPBE met it. Trends between faces are barely tested. No measured case had a halogen, a precursor or a large ligand, or was on Mo or a silicide.", "A random 162 steps were searched again on PET-MAD alone, about three times as hard and from another seed. In rev-vdW-DF2 its top was over 0.1 eV lower (about 14% of a typical barrier) in 24, and that much higher in 11. Only 10 of the lower ones were converged saddles that lead to the products, and those were at most 0.5 eV lower.", "As a test of the program alone, VASP made r²SCAN+rVV10 single points on the same structures for 1099 steps of smaller fragments without spin. Its barriers differed from our DFT code's by a mean 0.004 eV (0.6% of their mean size), and by at most 0.03."], "outcome": "The top is a saddle that was converged on DFT's forces, with a negative curvature along its mode. DFT relaxations from its two sides gave the structures before and after it. Those could stop at 0.05 eV/Å, so either may be a shelf and no true minimum.", "top_above_the_reactants_eV": {"rev-vdW-DF2": 1.14, "r²SCAN+rVV10": 1.24, "optB88-vdW": 1.07, "RPBE": 1.18, "range": "0.17 eV, 15% of their mean size (0.17 eV without RPBE)"}, "reaction_energy_eV": {"rev-vdW-DF2": 0.26, "r²SCAN+rVV10": 0.18, "optB88-vdW": 0.28, "RPBE": 0.42, "range": "0.24 eV, 84% of their mean size (0.10 eV without RPBE)", "signs": "agree"}, "rates": {"about": "By transition-state theory, at kT/h over the highest in free energy of the top and the two sides, with no tunnelling, diffusion or count of equivalent paths. Where two fragments meet, a constant is per site, and is to be multiplied by both coverages. The adsorbate's atoms vibrate harmonically on a rigid slab, with imaginary modes and those under 50 cm⁻¹ raised to that, which understates the entropy of what is loosely bound.", "°C": [200, 300, 400], "forward": {"rev-vdW-DF2_zero_point_change_to_the_top_eV": -0.14, "rev-vdW-DF2_prefactor_over_the_top_at_300_°C_per_s": "5.5e+12", "log10_rate_constant_per_s": {"rev-vdW-DF2": [2.0, 3.9, 5.3], "r²SCAN+rVV10": [0.9, 3.1, 4.6], "optB88-vdW": [2.7, 4.6, 5.9], "RPBE": [1.5, 3.5, 5.0], "range": [1.8, 1.5, 1.3], "range_without_RPBE": [1.8, 1.5, 1.3]}}, "backward": {"rev-vdW-DF2_zero_point_change_to_the_top_eV": -0.05, "rev-vdW-DF2_prefactor_over_the_top_at_300_°C_per_s": "1.3e+13", "log10_rate_constant_per_s": {"rev-vdW-DF2": [4.2, 5.9, 7.0], "r²SCAN+rVV10": [2.4, 4.3, 5.7], "optB88-vdW": [5.3, 6.7, 7.7], "RPBE": [5.6, 6.9, 7.9], "range": [3.2, 2.6, 2.2], "range_without_RPBE": [2.9, 2.4, 2.0]}}}, "in_rev-vdW-DF2": {"apart": {"CHNH2*": "C to 1 Ir", "CH*": "C to 2 Ir", "NH2*": "N to 1 Al and 1 Ir"}, "along_the_path": {"before": {"eV_against_the_top_on_the_structures_mesh": -0.96, "parting_C1–N3_Å": 1.5, "bonded": "C to 1 Al and 2 Ir; N to 1 Al"}, "top": {"eV_against_the_top_on_the_structures_mesh": 0.0, "parting_C1–N3_Å": 2.38, "bonded": "C to 1 Al and 2 Ir; N to 1 Al"}, "after": {"eV_against_the_top_on_the_structures_mesh": -0.77, "parting_C1–N3_Å": 3.24, "bonded": "C to 1 Al and 2 Ir; N to 1 Al and 1 Ir"}}, "at_the_top": {"bonds_to_the_slab_Å": {"C1–Ir(s)": [1.99, 1.99], "C1–Al(s)": [2.45], "N3–Al(s)": [1.85]}, "own_bonds_Å": {"C1–H2": 1.09, "N3–H4": 1.02, "N3–H5": 1.02}, "bader_charge_e": -0.98, "bader_charges_e": {"C1": -0.48, "H2": 0.1, "N3": -1.32, "H4": 0.36, "H5": 0.36}, "work_function_eV": {"clean": 5.22, "with_it": 4.68}, "d_band_centre_of_the_bonded_atoms_when_clean_eV": -1.69, "largest_move_of_a_slab_atom_Å": 0.56, "wavenumbers_cm-1": "169i 92 171 316 450 457 531 602 617 780 786 1494 3060 3401 3503", "structure_Å": "C1 0.00 0.00 1.29; H2 -0.23 0.16 2.35; N3 1.76 -1.21 2.35; H4 1.42 -1.97 2.94; H5 2.31 -0.55 2.90; Al(s) 1.90 -1.34 0.51; Ir(s) 0.79 1.17 -0.11; Ir(s) -0.84 -1.14 -0.11"}}, "run_times": ["a search for a fragment's poses with the learned potential PET-MAD (69 atoms): 92 s on 16 vCPUs (AMD EPYC).", "a search for a step's saddles with the learned potential PET-MAD (69 atoms): 1,429 s on 16 vCPUs (Intel Xeon).", "rev-vdW-DF2 search for a saddle and its ends in our DFT code, with the learned potential PET-MAD choosing the steps, 2 runs (69 atoms): 405 to 1,107 s each on 16 vCPUs (Intel Xeon).", "rev-vdW-DF2 relaxation of a slab in our DFT code (64 atoms): 18 s on 16 vCPUs (AMD EPYC).", "rev-vdW-DF2 single point on a slab in our DFT code, with a search for lower electronic states, 3 runs (64 to 69 atoms): 18 to 173 s each on 16 vCPUs (AMD EPYC).", "r²SCAN+rVV10 single point on a slab in our DFT code, with a search for lower electronic states, 2 runs (64 to 69 atoms): 67 to 151 s each on 16 vCPUs (AMD EPYC, Intel Xeon).", "optB88-vdW single point on a slab in our DFT code, with a search for lower electronic states, 2 runs (64 to 69 atoms): 24 to 40 s each on 16 vCPUs (AMD EPYC, Intel Xeon).", "RPBE single point on a slab in our DFT code, with a search for lower electronic states, 2 runs (64 to 69 atoms): 18 to 23 s each on 16 vCPUs (AMD EPYC).", "searches for saddles and their ends with a learned potential, and not DFT (69 atoms): 14 s on one shared H100.", "rev-vdW-DF2 force constants of an adsorbate by finite differences in our DFT code (69 atoms): 437 s on 16 vCPUs (AMD EPYC)."]}